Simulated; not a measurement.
{"formula": "CaSc3Ni8", "space_group": "R3m", "property": "Bader charges", "method": {"name": "r²SCAN, with Bader's analysis of the density", "program": "our DFT code", "known_error": "In our tests on over 100 crystals, our DFT code's and VASP's mean charges of an element differed by 0.01 e in the median, and by about 0.3 e at most, in perchlorates, where our DFT code's match a calculation with all the electrons."}, "notes": ["A Bader charge is not an oxidation state: in a salt it's usually smaller, and in an alloy it also counts how the atoms share the space.", "Our own script averages the atoms' charges, and gives any maximum of the density on a bond between two like atoms of a non-metal or metalloid to those atoms.", "Electrons between the atoms, as in an electride, count as an atom's unless the density has a maximum there."], "structure": {"cell": {"a": 4.885, "c": 23.943}, "sites": [["Ca", "3a", 0, 0, 0], ["Sc", "3a", 0, 0, 0.1257], ["Sc", "3a", 0, 0, 0.5004], ["Sc", "3a", 0, 0, 0.6243], ["Ni", "3a", 0, 0, 0.3126], ["Ni", "3a", 0, 0, 0.8128], ["Ni", "9b", 0.1653, 0.8347, 0.3984], ["Ni", "9b", 0.1684, 0.8316, 0.894]], "relaxed_in": "r²SCAN", "starting_structure": "a calculated one from the Alexandria database"}, "values": {"mean_charges_e": {"Ca": 1.21, "Sc": 1.5, "Ni": -0.71}, "mean_basin_volumes_Å3": {"Ca": 11.7, "Sc": 10.9, "Ni": 15.1}}, "ground_state": {"method": "r²SCAN", "program": "our DFT code", "energy_above_hull_meV_per_atom": 20, "magnetic_order": "none"}, "run_times": {"this_property": ["Our DFT code, r²SCAN single point with Bader charges (12 atoms, 500 k-points): 44 s on 4 vCPUs (AMD EPYC)."]}}